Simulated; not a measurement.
{"formula": "Rb2SmAcSe4", "space_group": "P2/m", "property": "effective masses", "method": {"name": "r²SCAN+rVV10 without spin–orbit coupling or phonons, as the bare bands' conductivity masses, averaged over each edge's carriers at 300 K", "program": "Our DFT code and BoltzTraP2 26.3.1", "known_error": "We have no test with 4f electrons in the core, and in our tests against HSE06 with spin–orbit coupling, r²SCAN's mean masses were 8% off for the electrons of 12 semiconductors and 13% off for the holes of nine, which were mostly too light."}, "notes": ["A carrier's mass is the harmonic mean over directions.", "The distance to the next band is the least at one k-point, among the states within 0.1 eV of the edge.", "Spin–orbit coupling on its heavy atoms can change the masses markedly.", "Real 4f levels, which are left out, can lie within the gap, and then take the place of a band edge.", "Coordinates of k are in the reciprocal axes of the conventional cell.", "The remaining notes are on the crystal's structure and ground state.", "Sm is calculated as trivalent, with its 4f electrons held in the core, so their moment and levels are left out. Its PAW file is pslibrary's, regenerated with an added f projector that was set by agreement with VASP.", "Sm's empty 4f level may really lie below the conduction band, and narrow the gap.", "The gap in r²SCAN+rVV10 is usually too narrow, unless a real 4f level lies inside it."], "values": {"electron_mass_mₑ": 0.59, "electron_masses_by_direction_mₑ": {"along b": 0.52, "at 6° from a": 0.54, "at 6° from the normal to the ab plane": 0.76}, "electron_density_of_states_mass_mₑ": 0.83, "effective_density_of_conduction_states_at_300_K_per_cm3": 1.9e+19, "conduction_bottom_at": "zone-boundary point k = (0.5, 0.5, −0.5)", "distance_to_the_next_conduction_band_eV": 0.07, "hole_mass_mₑ": 0.97, "hole_masses_by_direction_mₑ": {"at 4° from a": 0.64, "along b": 0.83, "at 4° from the normal to the ab plane": 3.2}, "hole_density_of_states_mass_mₑ": 1.4, "effective_density_of_valence_states_at_300_K_per_cm3": 4.1e+19, "valence_top_at": "Γ", "distance_to_the_next_valence_band_eV": 0.0}, "structure": {"cell": {"a": 7.683, "b": 4.428, "c": 8.311, "beta": 107.85}, "sites": [["Rb", "1a", 0, 0, 0], ["Rb", "1e", 0.5, 0.5, 0], ["Sm", "1f", 0, 0.5, 0.5], ["Ac", "1g", 0.5, 0, 0.5], ["Se", "2m", 0.2217, 0, 0.7027], ["Se", "2n", 0.2498, 0.5, 0.2913]], "relaxed_in": "r²SCAN+rVV10", "starting_structure": "a calculated one from the Alexandria database"}, "ground_state": {"method": "r²SCAN+rVV10", "program": "our DFT code", "energy_above_hull_meV_per_atom": 13, "magnetic_order_without_4f_moments": "none"}, "run_times": {"this_property": ["Our DFT code, r²SCAN+rVV10 single point with band energies, 6 runs (8 atoms, 36 k-points): from 7 s (bands at 63 k-points) to 34 s (bands at 320 k-points) on 16 vCPUs, summing to 1.9 min.", "BoltzTraP2, band interpolation and Boltzmann transport (8 atoms, 7 bands, 688 irreducible k-points): 27 s on 4 vCPUs (AMD EPYC).", "Together these used 32 vCPU-minutes."]}}